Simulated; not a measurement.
{"formula": "Ti4RuRh3", "space_group": "P4/mmm", "property": "plasma frequency and Fermi velocity", "method": {"name": "r²SCAN", "program": "The DFT code and BoltzTraP2 26.3.1", "known_error": "In our tests on 28 metals, its plasma frequencies missed the measured ones by 13% in the median and were mostly too high, most of all in the magnets Fe and FeSn, at 1.7 and 2.6 times the measured."}, "notes": ["BoltzTraP2 interpolated the bands from 2772 irreducible k-points. The sums over the Fermi surface are at 300 K, without spin–orbit coupling. The plasma frequency is Drude's, unscreened. All electrons are taken to have one mean free path λ, which isn't calculated. Correlations that make electrons heavier are left out."], "values": {"plasma_frequency_eV": 5.01, "rms_fermi_velocity_1e5_m_per_s": 3.84, "resistivity_times_mean_free_path_1e-16_ohm_m2": 7.89, "lowest_plasma_frequency_eV": 3.94, "highest_plasma_frequency_eV": 5.47, "resistivity_times_mean_free_path_along_best_axis_1e-16_ohm_m2": 6.57, "resistivity_times_mean_free_path_along_worst_axis_1e-16_ohm_m2": 13.1}, "structure": {"cell": {"a": 3.118, "c": 12.058}, "sites": [["Ti", "2g", 0, 0, 0.124], ["Ti", "2g", 0, 0, 0.3751], ["Ru", "1c", 0.5, 0.5, 0], ["Rh", "1d", 0.5, 0.5, 0.5], ["Rh", "2h", 0.5, 0.5, 0.2511]], "relaxed_in": "r²SCAN", "starting_structure": "a calculated one from the Alexandria database"}, "ground_state": {"method": "r²SCAN", "program": "dft", "energy_above_hull_meV_per_atom": 31, "magnetic_order": "none"}, "notes_on_the_results": {"notes": ["The plasma frequency is 5.47 eV in the ab plane and 3.94 along c, with a root mean square of 5.01. On their own k-mesh, these sums have 0.95 states per eV and atom at the Fermi level.", "The resistivity times λ is 6.57 × 10⁻¹⁶ Ω m² in the ab plane and 13.1 along c, with a harmonic mean of 7.89."]}, "run_times": {"this_property": ["r²SCAN single point with band energies, 2 runs (8 atoms, 392 k-points): 16 s (bands at 84 k-points) and 22 s (bands at 180 k-points) on 4 vCPUs (AMD EPYC).", "r²SCAN single point with band energies, 9 runs (8 atoms, 392 k-points): from 11 s (bands at 320 k-points) to 20 s (bands at 924 k-points) on 16 vCPUs (AMD EPYC), summing to 2.2 min.", "BoltzTraP2, band interpolation and Boltzmann transport, 5 runs (8 atoms): from 6 s (8 bands, 84 irreducible k-points) to 74 s (9 bands, 2,772 irreducible k-points) on 4 vCPUs (AMD EPYC), summing to 1.8 min.", "Together these used 45 vCPU-minutes."]}}